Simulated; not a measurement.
{"formula": "V3Mo2Al", "space_group": "P4/mmm", "property": "optical response and colour of a metal", "method": {"name": "r²SCAN", "program": "dft", "known_error": "In our tests on 21 metals, its reflectance near 633 nm missed the measured one by 4 percentage points in the median, but by 19 to 28 in copper, TiN and AuAl₂, and in an earlier test by 38 in VN."}, "notes": ["The spectrum is that of independent particles, without local fields or spin–orbit coupling. The free electrons' damping isn't calculated, but taken as 0.1 eV. The transitions between bands are smeared by 0.1 eV, and their lifetimes, which would smooth peaks and dips, are left out.", "A reflectance is a flat surface's at normal incidence, and the colour is that of its mirror reflection in daylight. They and ε are means over polarisations. The film is free-standing and has that mean ε, and the sunlight is AM1.5G. The sphere is far smaller than the wavelength, and a value for a range is a mean over photon energy. The dip is the lowest clear local minimum from 390 to 750 nm, and its place is only rough.", "These are the figures of the magnetic order that is given, and can change much with that order. The plasma energy and colour can be far off if the moments are false.", "The lowest plasmon is taken as the first energy at which ε₁ rises through zero with an ε₂ under 2, or under 5 if that zero is sharp. The strongest peak of energy loss can lie far higher. Over 8 eV ε₁ often grazes zero, so the plasmon can be many eV wide, and another zero could have counted. Its energy hasn't been tested against measurement.", "The remaining notes are on the crystal's structure and ground state.", "r²SCAN can give a metal moments that are too large, or that the real one lacks, and can choose the wrong order."], "structure": {"cell": {"a": 3.114, "c": 8.956}, "sites": [["V", "1a", 0, 0, 0], ["V", "2g", 0, 0, 0.3263], ["Mo", "2h", 0.5, 0.5, 0.1716], ["Al", "1d", 0.5, 0.5, 0.5]], "relaxed_in": "r²SCAN", "starting_structure": "a calculated one from the Alexandria database"}, "values": {"unscreened_plasma_energy_of_free_electrons_eV": 2.78, "least_unscreened_plasma_energy_over_polarisations_eV": 2.27, "polarisation_of_plasmon_and_onset": "across c", "lowest_plasmon_eV": 22.44, "interband_onset_eV": null, "reflectance_percent": {"450 nm": 55, "550 nm": 60, "633 nm": 63, "650 nm": 64}, "permittivity_at_633_nm": {"ε1": -3.0, "ε2": 34}, "dip_in_reflectance": {"wavelength_nm": 430, "reflectance_percent": 54}, "interband_ε2": {"0.5 eV": 54, "0.75 eV": 54, "1 eV": 62, "1.25 eV": 57, "1.5 eV": 50, "2 eV": 33, "3 eV": 23, "5 eV": 13}, "plasmonic_quality_−ε1/ε2_at_633_nm": 0.09, "colour_CIELAB": {"L*": 82, "a*": 1, "b*": 4, "C*": 4}, "sunlight_absorbed_by_an_opaque_piece_percent": 37, "daylight_through_a_10_nm_film_percent": 15, "width_of_hyperbolic_range_eV": 0.0, "absorption_of_a_small_sphere_in_water_um2_per_um3": {"400 to 700 nm": 9.9, "700 to 1350 nm": 2.6}, "mean_interband_ε2_from_800_to_2500_nm": 55}, "ground_state": {"method": "r²SCAN", "program": "dft", "energy_above_hull_meV_per_atom": 43, "magnetic_order": "antiferromagnetic"}, "notes_on_the_results": {"notes": ["The free electrons' plasma energy is 2.78 eV (3.0 across c and 2.3 along c). The plasmon is given for light polarised across c, where the crystal conducts best. That polarisation's ε₁ first rises through zero at 0.33 eV, but with an ε₂ of 96 that is too damped to count as a plasmon. The lowest zero that is sharp, or has little loss, is the plasmon at 22.44 eV.", "Up to 8 eV, the mean ε₂ of the transitions between bands has local peaks of 62 at 1.0 eV and 6.8 at 7.2 eV. For light polarised across c, the ε₂ of the transitions between bands is already over 1 at 0.3 eV, the lowest energy that is looked at, so no onset is given. A clear window, in which it stays under 1 just above the plasmon, is looked for only where the plasmon lies under 5 eV.", "At 633 nm, by axis, ε is −4.9 + 36i across c and 0.75 + 30i along c. Depending on the polarisation, it reflects 65% across c and 60% along c, a contrast of 5 points.", "The absorption of a small sphere of it in water has no strong, clear peak between 0.5 and 5 eV, but rises to 34 μm² per μm³ by 5 eV. The sphere's plasmon needs ε₁ near −3.5 and a small ε₂.", "From 3.07 eV to 3.57 eV, ε₁ is negative for one polarisation and positive for another, and that is the widest of several such stretches. But to count as hyperbolic it has to be larger in size than ε₂ in both, and no such range is 0.05 eV wide. Within that stretch it comes nearest at 3.28 eV, where ε is −2.2 + 22i across c and 3.9 + 23i along c."]}, "run_times": {"this_property": ["r²SCAN single point with independent-particle optics (6 atoms, 968 k-points, 484-point k-mesh for the optics, 89 bands, k·p interpolation between the k-points, spin-polarised): 1.8 min on 4 vCPUs (AMD EPYC)."]}}